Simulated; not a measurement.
{"formula": "ScTiGe", "space_group": "P4/nmm", "property": "relaxed structure and formation energy", "method": {"name": "r²SCAN", "program": "dft", "known_error": "On alloys and other crystals with few anions or none in our tests, it missed measured formation enthalpies by 0.05 eV per atom and volumes by 1.5% on average. Its competing phases and elements may have used one too. Put on one zero, their energies agreed within 0.13 meV per atom in nine of ten, but about one magnetic run in fifty ended in another state."}, "notes": ["A learned potential took the relaxation's first steps, and DFT finished it. No distortion of lower symmetry was looked for, except any that an order of spins or orbitals brings, so the crystal may be unstable against one.", "The hull is built from a list of measured and predicted phases of these elements, in the same method. Most of those were relaxed by a learned potential and then loosely by DFT, which in a few left the potential's cell as it was.", "In our tests the cohesive energies of 22 transition metals missed by 0.4 eV per atom on average, and a compound carries its elements' errors in proportion.", "The states at the Fermi level are averaged over about 0.1 eV.", "Our list of phases has no other structure of this formula, so none was compared.", "r²SCAN can give a metal moments that are too large, or that the real one lacks, and can choose the wrong order."], "caution": "Some of these results are doubtful; see the notes after them.", "structure": {"origin_choice": 2, "cell": {"a": 3.904, "c": 7.318}, "sites": [["Sc", "2c", 0.25, 0.25, 0.3454], ["Ti", "2a", 0.75, 0.25, 0], ["Ge", "2c", 0.25, 0.25, 0.7364]], "relaxed_in": "r²SCAN", "before_relaxation": {"source": "a calculated one from the Open Quantum Materials Database", "space_group": "P4/nmm", "origin_choice": 2, "cell": {"a": 3.898, "c": 7.314}, "sites": [["Sc", "2c", 0.25, 0.25, 0.3437], ["Ti", "2a", 0.75, 0.25, 0], ["Ge", "2c", 0.25, 0.25, 0.7366]]}}, "values": {"formation_energy_eV_per_atom": -0.8, "energy_above_hull_meV_per_atom": 0, "cohesive_energy_eV_per_atom": 5.0, "band_gap_eV": 0.0, "states_at_fermi_level_per_eV_per_atom": 0.63, "unenhanced_sommerfeld_coefficient_mJ_per_K2_per_mol_of_atoms": 1.48, "density_g_per_cm3": 4.93, "volume_Å3_per_atom": 18.59, "magnetic_order": "antiferromagnetic", "kind_of_order_is_decided_in_this_method": false, "net_moment_μB_per_formula_unit": 0.0, "dimensions_of_bonding": 3, "is_polar": false, "nearest_neighbours_Å": {"Ti–Ge": 2.74, "Sc–Ge": 2.83}, "neighbours": {"Sc": "5 Ge (4 at 2.83 and 1 at 2.86 Å), 4 Ti at 3.19 Å and 4 Sc at 3.57 Å", "Ti": "4 Ge at 2.74 Å, 4 Ti at 2.76 Å and 4 Sc at 3.19 Å [cuboctahedron]", "Ge": "4 Ti at 2.74 Å and 5 Sc (4 at 2.83 and 1 at 2.86 Å)"}, "shortest_distances_of_other_pairs_Å": {"Ge–Ge": 3.9}, "lowest_mixture_of_other_formulas": [{"formula": "Sc5Ge3", "space_group": "P6_3/mcm", "share_of_atoms": 0.533, "formation_energy_eV_per_atom": -0.919, "structure_is_from": "the Materials Project"}, {"formula": "Ti2Ge", "space_group": "P-62m", "share_of_atoms": 0.4, "formation_energy_eV_per_atom": -0.67, "structure_is_from": "Alexandria"}, {"formula": "Ti", "share_of_atoms": 0.067}], "energy_above_that_mixture_meV_per_atom": -42}, "notes_on_the_results": {"notes": ["The formation energy is relative to hcp Sc (ferromagnetic in r²SCAN, unlike the real metal; the moments lower it by about 40 meV per atom), ω-Ti (lower in r²SCAN than its usual form) and diamond Ge.", "The relaxed crystal is itself among the listed phases, one built by analogy with a form of LuTiGe.", "The magnetic order is undecided, since the lowest states are too close to rank with confidence.", "In its magnetic order, a distortion shifts atoms by up to 0.02 Å, which is averaged out in the structure that is given."]}, "run_times": {"relaxation_and_ground_state": ["The learned potential PET-MAD, first guess at the structure, which DFT may not use (6 atoms): 12 s on 4 vCPUs (AMD EPYC).", "r²SCAN single point, 9 runs: from 8 s (6 atoms, 72 k-points, spin-polarised) to 26 s (6 atoms, 1,024 k-points, spin-polarised) on 4 vCPUs (AMD EPYC), summing to 2.2 min.", "r²SCAN single point, 9 runs (spin-polarised): from 10 s (12 atoms, 192 k-points, light settings) to 81 s (24 atoms, 256 k-points) on 16 vCPUs (AMD EPYC), summing to 3.5 min.", "r²SCAN relaxation, 3 runs (spin-polarised): from 11 s (6 atoms, 384 k-points, 5 steps) to 58 s (24 atoms, 96 k-points, 5 steps) on 16 vCPUs (AMD EPYC), summing to 91 s.", "r²SCAN single point, 2 runs (spin-polarised, light settings): 39 s (12 atoms, 196 k-points) and 63 s (6 atoms, 384 k-points) on 4 vCPUs (AMD EPYC).", "r²SCAN single point with band energies (24 atoms, 256 k-points, bands at 116 k-points, spin-polarised): 2.5 min on 16 vCPUs (AMD EPYC).", "Together these used 2.3 vCPU-hours."]}}